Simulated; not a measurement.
{"material": "amorphous Ta₄₀Zr₄₀Ge₂₀ oxide", "nominal_atomic_percent": {"Ge": 6.25, "O": 68.75, "Ta": 12.5, "Zr": 12.5}, "how_its_cells_were_made": "The learned potential PET-MAD-S 1.6 cooled 6 melts of about 96 atoms (starting temperature 3900 to 4500 K) at 85 to 98 K/ps, with its pressure corrected to DFT's, to 45% of their starting temperature, and then to 300 K in a few ps. VASP, in r²SCAN+rVV10 without spin, then relaxed each glass's atoms and volume at 0 K. Springs kept the hot anions from pairing. So fast a quench leaves more disorder than a real glass has, and the composition may really crystallise or unmix.", "cell": "Number 5 of 6. One cell's values scatter about the glass's.", "atoms_in_the_cell": {"Ge": 6, "O": 66, "Ta": 12, "Zr": 12}, "structure": {"method": "A learned potential's quench, last relaxed in r²SCAN+rVV10 by our DFT code.", "cubic_cell_side_angstrom": 10.75, "positions_angstrom": {"Ge": [[9.65, 9.14, 2.7], [2.39, 5.94, 0.42], [2.58, 1.67, 7.49], [9.8, 3.42, 9.05], [3.17, 8.72, 10.33], [7.32, 2.46, 1.04]], "O": [[6.97, 9.74, 8.35], [10.22, 7.56, 2.17], [3.91, 6.4, 4.71], [2.25, 1.79, 5.76], [5.33, 0.86, 8.98], [2.56, 7.13, 9.94], [6.88, 7.0, 4.85], [9.79, 7.44, 5.08], [5.35, 8.23, 3.07], [0.75, 3.64, 8.88], [8.71, 2.4, 2.13], [0.89, 5.06, 0.3], [3.28, 9.69, 3.68], [7.43, 2.3, 4.55], [5.74, 4.42, 8.62], [1.7, 10.11, 5.6], [4.7, 9.11, 9.68], [2.41, 6.46, 2.05], [6.51, 3.91, 0.43], [9.35, 1.79, 8.51], [3.5, 4.62, 10.7], [3.06, 4.13, 5.9], [1.31, 1.15, 8.55], [4.99, 1.51, 5.78], [1.17, 8.74, 7.61], [3.61, 0.23, 7.32], [7.33, 8.89, 10.73], [9.52, 10.52, 1.67], [1.7, 7.66, 5.0], [7.9, 6.39, 1.66], [1.8, 9.77, 10.03], [0.55, 5.97, 6.95], [2.71, 3.48, 2.1], [3.31, 3.01, 8.36], [5.65, 4.69, 6.04], [9.02, 6.86, 10.05], [9.75, 4.95, 2.72], [5.29, 10.49, 1.12], [4.97, 9.66, 5.84], [10.22, 10.52, 6.88], [3.55, 1.36, 3.64], [0.3, 2.18, 0.38], [7.57, 10.42, 5.91], [1.3, 4.94, 4.43], [9.03, 5.05, 5.25], [4.68, 3.72, 3.79], [10.35, 9.78, 4.18], [0.26, 2.48, 3.45], [3.39, 6.07, 7.45], [8.81, 4.54, 8.08], [5.13, 5.84, 2.35], [9.0, 4.11, 10.54], [1.4, 0.33, 2.11], [3.25, 8.9, 1.33], [9.71, 9.61, 9.51], [9.67, 2.37, 5.76], [5.96, 6.52, 10.51], [7.49, 6.8, 8.06], [5.98, 0.13, 3.63], [8.0, 8.62, 3.11], [5.81, 2.26, 2.06], [7.24, 4.72, 3.59], [9.45, 8.17, 7.36], [7.4, 1.12, 10.71], [7.04, 1.71, 7.27], [3.18, 1.54, 0.32]], "Ta": [[8.82, 1.14, 6.78], [3.34, 0.06, 5.23], [8.3, 8.34, 8.97], [0.19, 8.85, 5.82], [10.63, 1.33, 1.94], [5.73, 1.94, 4.05], [5.7, 5.53, 4.35], [5.79, 0.29, 7.24], [6.15, 10.44, 10.26], [2.07, 5.93, 5.85], [0.56, 10.1, 8.67], [4.32, 4.5, 7.41]], "Zr": [[8.67, 6.45, 3.67], [9.1, 3.41, 4.04], [9.84, 5.81, 0.9], [6.56, 9.2, 4.56], [3.43, 0.23, 1.85], [3.34, 7.73, 3.25], [6.38, 7.56, 1.35], [9.27, 6.14, 6.88], [2.29, 3.24, 4.08], [4.66, 4.03, 1.64], [7.21, 5.26, 9.61], [2.03, 3.02, 10.4]]}}, "density": {"method": "The volume that VASP's r²SCAN+rVV10 gave after the learned potential's quench.", "known_error": "It was 4% from the measured density (root mean square) in 45 oxide glasses and dense films.", "g_per_cm3": 6.36}, "thermal_conductivity": {"method": "Calculated by the harmonic theory of Allen and Feldman, in r²SCAN+rVV10 without spin, by our plane-wave PAW DFT code. That relaxed the cell's atoms again at its volume, to 0.003 eV/Å, and found its force constants by perturbation theory, at 500 eV and Γ. They were interpolated to 4×4×4 wavevectors, with the long-ranged forces of the Born charges. A mode's diffusivity sums its couplings to the others by the heat flux, and we gave that sum's delta function a Gaussian's standard deviation of 1.2 meV, which is four spacings of the lower half of the modes. The modes have Bose–Einstein statistics, and the structure is frozen at every temperature. Anharmonicity, the long free paths of sound waves, any electrons' heat and a film's interfaces are left out.", "known_error": "It usually reads low, and it failed its check on films. For about 55 bulk oxide glasses at room temperature, it gave a median 0.8 of the measured value, and 0.65 to 1.1 for eight in ten. About a quarter of those were measured as diffusivities, which we multiplied by our own heat capacities. For 19 oxide and nitride films the median was 0.8 too, but that range was 0.5 to 1.6, and it predicted the changes between one laboratory's films no better than assuming none. In–Zn and In–Ga–Zn oxides read 0.45 to 0.75, and no oxide of Hf or Zr could be checked. Other temperatures are nearly unchecked, and the cold values can be much lower still, as Si₃N₄'s was at 100 K.", "at_300_k_w_per_m_k": 0.777, "along_x_y_and_z_at_300_k_w_per_m_k": [0.777, 0.775, 0.781], "by_temperature_w_per_m_k": {"100 K": 0.383, "150 K": 0.531, "200 K": 0.64, "250 K": 0.719, "300 K": 0.777, "400 K": 0.852, "500 K": 0.895, "600 K": 0.922}}, "dielectric_response": {"method": "Perturbation theory in r²SCAN+rVV10 by our DFT code, on a shifted 2×2×2 mesh, with the ions' part from the harmonic modes at Γ. One soft mode can dominate that part in a cell.", "known_error": "These weren't themselves checked against measurements. In 356 oxide cells both constants were a median 2% above those of a method in VASP, whose static constant erred by about 25% against measured oxides. That one was 1.6 to 1.8 times too high for five of nine films with much La or Zr, and only 0.4 to 0.6 of the four highest measured constants, those of Nb₂O₅, SrTa₂O₆, LaLuO₃ and a bismuth borate.", "electronic_dielectric_constant": 4.26, "static_dielectric_constant": 20.8, "mean_born_charges_e": {"Ge": 3.72, "O": -2.37, "Ta": 5.88, "Zr": 5.3}}, "run_times": ["r²SCAN+rVV10 relaxation, perturbation theory with a field and Allen–Feldman sums in our DFT code (96 atoms): 565 s on 16 vCPUs (AMD EPYC)."]}